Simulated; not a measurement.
{"formula": "CsKHgBr4", "space_group": "P2_1/m", "property": "relaxed structure and formation energy", "method": {"name": "r²SCAN+rVV10", "program": "dft"}, "notes": ["A learned potential took the relaxation's first steps, and DFT finished it. No distortion of lower symmetry was looked for, except any that an order of spins or orbitals brings, so the crystal may be unstable against one.", "The values with spin–orbit coupling rest on a further run, with no atom moved. All the others leave it out.", "The hull is built from a list of measured and predicted phases of these elements, in the same method. Most of those were relaxed by a learned potential and then loosely by DFT, which in a few left the potential's cell as it was.", "A label such as Br1 counts that element's sites, in the structure's order.", "The formation energy is relative to bcc Cs, bcc K, solid Hg and solid Br₂.", "Our list of phases has no other structure of this formula, so none was compared.", "The gap of a halide in r²SCAN+rVV10 is typically 25 to 35% too narrow, by our tests."], "structure": {"cell": {"a": 7.4, "b": 7.555, "c": 9.772, "beta": 108.86}, "sites": [["Cs", "2e", 0.2573, 0.25, 0.4411], ["K", "2e", 0.2719, 0.25, 0.9434], ["Hg", "2e", 0.7219, 0.25, 0.8185], ["Br", "2e", 0.9005, 0.25, 0.6263], ["Br", "2e", 0.9338, 0.25, 0.0892], ["Br", "4f", 0.4743, 0.5151, 0.7658]], "relaxed_in": "r²SCAN+rVV10", "before_relaxation": {"source": "a calculated one from the Alexandria database", "space_group": "P2_1/m", "cell": {"a": 7.88, "b": 7.841, "c": 9.886, "beta": 107.73}, "sites": [["Cs", "2e", 0.2475, 0.25, 0.4399], ["K", "2e", 0.2746, 0.25, 0.9432], ["Hg", "2e", 0.729, 0.25, 0.8199], ["Br", "2e", 0.919, 0.25, 0.6377], ["Br", "2e", 0.9389, 0.25, 0.0851], ["Br", "4f", 0.4941, 0.5089, 0.7661]]}}, "values": {"formation_energy_eV_per_atom": -1.396, "energy_above_hull_meV_per_atom": 16, "cohesive_energy_eV_per_atom": 2.59, "band_gap_eV": 2.73, "gap_is_direct": true, "least_direct_gap_eV": 2.73, "density_g_per_cm3": 4.45, "volume_Å3_per_atom": 36.93, "magnetic_order": "none", "formation_energy_with_spin_orbit_eV_per_atom": -1.396, "band_gap_with_spin_orbit_eV": 2.67, "least_direct_gap_with_spin_orbit_eV": 2.67, "dimensions_of_bonding": 3, "is_polar": false, "nearest_neighbours_Å": {"Hg–Br": 2.6, "K–Br": 3.25, "Cs–Br": 3.5}, "neighbours": {"Cs": "8 Br at 3.50 to 3.95 Å [1 more Br at 4.51 Å]", "K": "8 Br (6 at 3.25 to 3.41 and 2 at 4.05 Å) and 2 Hg at 3.85 and 3.90 Å [1 more Br at 4.64 Å]", "Hg": "4 Br (1 at 2.60, 1 at 2.62 and 2 at 2.65 Å) [HgBr₄ tetrahedron, angles 98 to 117°]", "Br1": "1 Hg at 2.62 Å, 1 K at 3.41 Å and 3 Cs (1 at 3.65 and 2 at 3.95 Å)", "Br2": "1 Hg at 2.60 Å, 3 K (1 at 3.25 and 2 at 4.05 Å) and 1 Cs at 3.50 Å", "Br3": "1 Hg at 2.65 Å, 2 K at 3.31 and 3.36 Å and 2 Cs at 3.66 and 3.71 Å"}, "lowest_mixture_of_other_formulas": [{"formula": "CsHgBr3", "space_group": "C2/c", "share_of_atoms": 0.714, "formation_energy_eV_per_atom": -1.186, "structure_is_from": "the Materials Project"}, {"formula": "KBr", "space_group": "Fm-3m", "share_of_atoms": 0.286, "formation_energy_eV_per_atom": -1.979, "structure_is_from": "the Materials Project"}], "energy_above_that_mixture_meV_per_atom": 16}, "notes_on_the_results": {"notes": ["No moments survive from a start with parallel spins.", "The band gap is direct, at Γ."], "on_the_method": {"known_error": "On compounds with a large volume per atom in our tests, it missed measured formation enthalpies by 0.06 eV per atom and volumes by 1.7% on average. Its competing phases and elements may have used any of our builds. Put on one zero, their energies agreed within 0.13 meV per atom in nine of ten, but about one magnetic run in fifty ended in another state."}}, "run_times": {"relaxation_and_ground_state": ["The learned potential PET-MAD, first guess at the structure, which DFT may not use (14 atoms): 15 s on 4 vCPUs (AMD EPYC).", "r²SCAN+rVV10 single point (14 atoms, 3×3×3 k-mesh, spin-polarised): 10 s on 16 vCPUs (Intel Xeon).", "r²SCAN+rVV10 single point (14 atoms, 18 k-points): 20 s on 4 vCPUs (Intel Xeon).", "r²SCAN+rVV10 relaxation, 2 runs (14 atoms): 16 s (72 k-points, 2 steps) and 26 s (3×3×3 k-mesh, 9 steps) on 16 vCPUs (Intel Xeon).", "r²SCAN+rVV10 single point with band energies (14 atoms, 3×3×3 k-mesh, bands at 55 k-points): 9 s on 16 vCPUs (Intel Xeon).", "r²SCAN+rVV10 single point with band energies (14 atoms, 3×3×3 k-mesh, bands at 5 k-points): 18 s on 4 vCPUs (Intel Xeon).", "r²SCAN+rVV10+SOC single point with band energies (14 atoms, 18 k-points, bands at 12 k-points): 27 s on 16 vCPUs (Intel Xeon).", "Together these used 27 vCPU-minutes."]}}